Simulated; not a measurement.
{"formula": "Ba3Pa2As2O5", "space_group": "I4/mmm", "property": "relaxed structure and formation energy", "method": {"name": "r²SCAN", "program": "dft", "known_error": "On compounds of Pa to Cm in our tests, with or without rVV10, it missed over 50 measured formation enthalpies by 0.07 to 0.08 eV per atom and 147 volumes by 2.2% on average. Its competing phases and elements may have used any of our builds. Put on one zero, their energies agreed within 0.13 meV per atom in nine of ten, but about one magnetic run in fifty ended in another state."}, "notes": ["A learned potential took the relaxation's first steps, and DFT finished it. No distortion of lower symmetry was looked for, except any that an order of spins or orbitals brings, so the crystal may be unstable against one.", "The values with spin–orbit coupling rest on a further run, with no atom moved. All the others leave it out. With Pa to Cm we haven't tested the coupling's effect on the formation energy against measurement, and it can differ much between functionals and between programs.", "The hull is built from a list of measured and predicted phases of these elements, in the same method. Most of those were relaxed by a learned potential and then loosely by DFT, which in a few left the potential's cell as it was.", "In our tests the cohesive energies of Th to Cm missed by up to 1 eV per atom.", "A label such as Ba1 counts that element's sites, in the structure's order.", "The formation energy is relative to bcc Ba, tetragonal Pa, black As (not its usual form) and O₂ molecules.", "Our list of phases has no other structure of this formula, so none was compared.", "Few compounds of Pa have been made, so a missing competing phase is likelier than usual.", "Protactinium has no stable isotope, so this crystal is radioactive.", "Its two gaps alone don't show whether spin–orbit coupling has inverted the bands.", "Where empty 5f levels set the gap, that in r²SCAN can be far narrower than a hybrid functional's, and we haven't tested it against measurement.", "With spin–orbit coupling a gap in r²SCAN is usually too narrow, unless the bands are inverted, so it needn't be nearer the real one than the gap without."], "caution": "Some of these results are doubtful; see the notes after them.", "structure": {"cell": {"a": 4.461, "c": 27.407}, "sites": [["Ba", "2a", 0, 0, 0], ["Ba", "4e", 0, 0, 0.1928], ["Pa", "4e", 0, 0, 0.4202], ["As", "4e", 0, 0, 0.3187], ["O", "2b", 0, 0, 0.5], ["O", "8g", 0, 0.5, 0.0699]], "relaxed_in": "r²SCAN", "before_relaxation": {"source": "a calculated one from the Alexandria database", "space_group": "I4/mmm", "cell": {"a": 4.485, "c": 27.599}, "sites": [["Ba", "2a", 0, 0, 0], ["Ba", "4e", 0, 0, 0.1931], ["Pa", "4e", 0, 0, 0.4202], ["As", "4e", 0, 0, 0.3187], ["O", "2b", 0, 0, 0.5], ["O", "8g", 0, 0.5, 0.0705]]}}, "values": {"formation_energy_eV_per_atom": -2.855, "energy_above_hull_meV_per_atom": 42, "cohesive_energy_eV_per_atom": 6.09, "band_gap_eV": 0.68, "gap_is_direct": true, "least_direct_gap_eV": 0.68, "density_g_per_cm3": 6.72, "volume_Å3_per_atom": 22.73, "magnetic_order": "none", "formation_energy_with_spin_orbit_eV_per_atom": -2.871, "band_gap_with_spin_orbit_eV": 0.37, "least_direct_gap_with_spin_orbit_eV": 0.46, "dimensions_of_bonding": 3, "is_polar": false, "nearest_neighbours_Å": {"Pa–O": 2.19, "Pa–As": 2.78, "Ba–O": 2.94, "Ba–As": 3.17}, "neighbours": {"Ba1": "12 O (8 at 2.94 and 4 at 3.15 Å) [BaO₁₂ cuboctahedron]", "Ba2": "5 As (4 at 3.17 and 1 at 3.45 Å) [BaAs₅ square pyramid]", "Pa": "5 O (1 at 2.19 and 4 at 2.25 Å) and 1 As at 2.78 Å [PaO₅As octahedron, angles 83 to 97°]", "As": "1 Pa at 2.78 Å and 5 Ba (4 at 3.17 and 1 at 3.45 Å)", "O1": "2 Pa at 2.19 Å (180° apart) and 4 Ba at 3.15 Å", "O2": "2 Pa at 2.25 Å (166° apart) and 2 Ba at 2.94 Å"}, "shortest_distances_of_other_pairs_Å": {"Ba–Pa": 3.84}, "lowest_mixture_of_other_formulas": [{"formula": "Ba2Pa2O7", "space_group": "Imma", "share_of_atoms": 0.474, "formation_energy_eV_per_atom": -3.695, "structure_is_by_analogy": true}, {"formula": "Ba5As4", "space_group": "Cmce", "share_of_atoms": 0.181, "formation_energy_eV_per_atom": -1.357, "structure_is_by_analogy": true}, {"formula": "Ba2PaAs3", "space_group": "C2/m", "share_of_atoms": 0.172, "formation_energy_eV_per_atom": -1.386, "structure_is_from": "Alexandria"}, {"formula": "BaPa9O20", "space_group": "P-1", "share_of_atoms": 0.172, "formation_energy_eV_per_atom": -3.831, "structure_is_by_analogy": true}], "energy_above_that_mixture_meV_per_atom": 42}, "notes_on_the_results": {"notes": ["With a gap as narrow as this crystal's, r²SCAN can put the wrong valley lowest, as it does in Ge.", "Through its 12 O, Ba1 shares faces with 4 Ba and 8 Pa, and corners with 4 Ba. Through its 5 As, Ba2 shares edges with 8 Ba, and corners with 4 Ba (Ba–As–Ba 169°) and 5 Pa. Through its 1 As and 5 O, Pa shares faces with 4 Ba, and corners with 5 Ba and 5 Pa (Pa–O–Pa 166 to 180°).", "No moments survive from a start with parallel spins.", "The band gap is direct, at the zone-boundary point k = (0, 0, 1). The conduction bands are as low at Γ, to within 0.01 eV. Here k is in the reciprocal axes of the conventional cell."]}, "run_times": {"relaxation_and_ground_state": ["The learned potential PET-MAD, first guess at the structure, which DFT may not use (12 atoms): 14 s on 4 vCPUs (AMD EPYC).", "r²SCAN single point, 4 runs (12 atoms): from 11 s (49 k-points) to 23 s (200 k-points) on 4 vCPUs (Intel Xeon), summing to 67 s.", "r²SCAN relaxation (12 atoms, 100 k-points, 7 steps): 32 s on 4 vCPUs (Intel Xeon).", "r²SCAN single point with band energies (12 atoms, 100 k-points, bands at 62 k-points): 15 s on 16 vCPUs (Intel Xeon).", "r²SCAN single point with band energies (12 atoms, 100 k-points, bands at 16 k-points): 18 s on 4 vCPUs (Intel Xeon).", "r²SCAN+SOC single point with band energies, 2 runs (12 atoms, 49 k-points): 9 s (bands at 7 k-points) and 29 s (with a search for the band edges over many further k-points) on 16 vCPUs (Intel Xeon).", "Together these used 23 vCPU-minutes."]}}